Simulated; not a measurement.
{"formula": "FePS3", "space_group": "C2/m", "property": "a magnetic insulator's quasiparticle gap, and each spin's band edges", "method": {"name": "spin-polarised G₀W₀, starting from the crystal as relaxed in r²SCAN+rVV10", "program": "VASP 6.6.1; our DFT code", "settings": {"start": "HSE06"}, "in_general": "One step of many-body perturbation theory corrects each spin's band edges, in the ground state's magnetic order. Multiplets and phonons are left out, as is spin–orbit coupling unless named. Against 15 magnets' measured, mostly optical gaps, G₀W₀ from r²SCAN missed by 0.35 eV on average. From HSE06 it was near for Mn²⁺, and otherwise 0.8–1.8 eV too wide. In one more, nearly gapless in r²SCAN, both were far too narrow. VASP calculates every self-energy. Our own scripts extrapolate its results in mesh and basis, carry the basis's effect from state to state by a fit, interpolate between k-points, and add spin–orbit shifts from r²SCAN+U, or else PBEsol+U."}, "structure": {"cell": {"a": 5.864, "b": 10.304, "c": 6.692, "beta": 107.13}, "sites": [["Fe", "4g", 0, 0.1762, 0], ["P", "4i", 0.4473, 0, 0.8291], ["S", "4i", 0.2381, 0, 0.2394], ["S", "8j", 0.2467, 0.3336, 0.2481]], "relaxed_in": "r²SCAN+rVV10", "starting_structure": "a measured one from the Crystallography Open Database"}, "values": {"band_gap_by_G₀W₀_from_HSE06_in_eV": null, "least_direct_gap_within_one_spin_by_G₀W₀_from_HSE06_in_eV": null, "splitting_of_the_conduction_edge_between_the_spins_by_G₀W₀_from_HSE06_in_eV": null, "splitting_of_the_valence_edge_between_the_spins_by_G₀W₀_from_HSE06_in_eV": null, "edges_in_opposite_spins_by_G₀W₀_from_HSE06": null, "band_gap_of_the_HSE06_run_from_which_G₀W₀_starts_in_eV": null, "margin_from_the_conduction_edge_up_to_the_lowest_empty_d_level_by_G₀W₀_from_HSE06_in_eV": null, "band_gap_by_G₀W₀_from_HSE06_with_spin–orbit_coupling_in_eV": null, "splitting_of_the_conduction_edge_between_the_spins_by_G₀W₀_from_HSE06_with_spin–orbit_coupling_in_eV": null, "margin_from_the_conduction_edge_up_to_the_lowest_empty_d_level_by_G₀W₀_from_HSE06_with_spin–orbit_coupling_in_eV": null}, "notes_on_the_results": {"notes": ["G₀W₀ from HSE06: no result. VASP's gap in r²SCAN, on its k-mesh, is 0.18 eV where the ground state's is 0.59, so its run settled in another state. On 8 k-points and with the smallest basis, G₀W₀'s gap is 2.06 eV, which isn't counted."]}, "run_times": {"this_calculation": ["Our DFT code, r²SCAN+rVV10 single point with band energies (20 atoms, 96 k-points, bands at 1 k-point, spin-polarised): 55 s on 16 vCPUs (Intel Xeon)."]}}